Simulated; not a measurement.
{"fragment": "HF", "formula": "HF", "covered_by": "F*, 12 in the cell, or 11.7 a nm²", "face": "IrAl(110)", "about": "Part of a network of reactions for the thermal atomic layer deposition of IrAl on itself. The slab was cut from the crystal at rev-vdW-DF2's lattice (a = 3.006 Å), and is 6.5 Å thick, with its lowest 50% of atoms held and Al and Ir outermost. In rev-vdW-DF2 it had the lowest surface energy, by only 1 to 3%, of 8 endings of 5 low-index faces that aren't polar, each in its smallest cell, at chemical potentials midway between those of the film's equilibria with its two neighbouring solids. In rev-vdW-DF2's tests of this slab with Cl, CO and an adatom, a finer k-mesh than the energies' moved an energy of adsorption by up to 0.04 eV (2.2%), a wider cell (where the site was the same) by 0.02 eV (1.0%), and more held layers by 0.08 eV (4.1%), where the percentages are of those energies' mean size.", "method": "Plane-wave PAW DFT in our DFT code. rev-vdW-DF2 made the structures and vibrations, from starts that learned potentials proposed, and r²SCAN+rVV10, optB88-vdW and RPBE are single points on those structures. optB88-vdW is close kin to rev-vdW-DF2, so their agreement shows little. RPBE has no dispersion, so it binds large fragments too weakly, to the slab and to each other. A star marks what is adsorbed. Energies are electronic, with no zero-point energy unless they say so. PET-MAD ran with D3 dispersion. The slab is Al32Ir32, with its lowest 32 atoms held, in a cell of 1.02 nm² by 22.5 Å, with a dipole correction. Its k-mesh is 2×2 shifted for structures and 3×3 for energies, which are extrapolated from a Gaussian smearing of 0.2 eV. Each energy had a search for lower electronic states. rev-vdW-DF2's also tested for a magnet, and the other methods have spin only where it found one. In a bond or a structure the slab's atoms are marked (s) and the layer's (l), and z is from the slab's highest atom under the layer alone. Atoms count as bonded within 1.22 times the sum of their covalent radii plus 0.1 Å, and hollows of different stacking aren't told apart. Wavenumbers are with the slab held still, so by the reduced mass the stretch of a bond to one of its atoms is too low, by up to about half where that atom is much the lighter. The layer is held still too, so the stretch of a heavy atom's bond to one of its light atoms can be several times too low. The layer's copies are spectators, and whatever the equation names is added to them. Every structure has that same count, which stay whole on the slab but are arranged anew, and its energy is taken against the layer alone, as its own search arranged it, which needn't be the lowest way. What is added can squeeze the spectators into the rest of a small cell, which can cost more than on a wide face at this coverage. Only a metal atom that is added, bare or in a complex, may bond to spectators, and not if one of its ligands is their like. Any other bond to one counts as another species, and so as another step. Whether such a layer would form, or last at a process's temperature, isn't tested here.", "the_layer_alone_in_rev-vdW-DF2": {"copies_by_their_bonds": {"F to 1 Al": 4, "F to 1 Al and 1 Ir": 4, "F to 2 Al": 3, "F to 2 Al and 1 Ir": 1}, "it_rebuilds_the_face": "It moves atoms of the slab by up to about 1.8 Å."}, "known_errors": ["Against 9 binding energies of H, O and small molecules on Ru, Rh and Ir, derived from measurements, the mean absolute error was 0.33 eV (29% of the mean size) in rev-vdW-DF2, 0.49 (43%) in r²SCAN+rVV10, 0.33 (29%) in optB88-vdW and 0.29 (25%) in RPBE. In rev-vdW-DF2, all of them were too strong. RPBE's error is mostly that of NH₃ and two alkanes, which it binds too weakly or not at all. In rev-vdW-DF2, 7 differences between them of over 0.2 eV (0.61 on average) were 25% off, and 100% had the right sign. So rev-vdW-DF2 missed our pass mark (0.2 eV and 25%, with differences under 50% off and 85% right in sign). Trends between faces are barely tested. No measured case had a halogen, a precursor or a large ligand, or was on Mo or a compound.", "That check is of clean faces. Among spectators only two values were checked, water's binding among O on Ru and CO's barrier to burning among O on Rh (with 0.44 of a layer, against the measured 0.5), and the mean absolute error was 0.18 eV (20% of the mean size) in rev-vdW-DF2, 0.33 (37%) in r²SCAN+rVV10, 0.18 (21%) in optB88-vdW and 0.27 (30%) in RPBE. These are too few for a pass.", "A lower arrangement may exist. A fragment that is no step's reactant has seldom had such a start.", "Of 161 random states and tops on covered faces, a search twice as long from another seed found one lower by over 0.1 eV for 29 (18%), by 1.12 eV at most, and only a higher one for 25. It found one for 1 of the 2 that had none.", "In 14 random cases with no spin in the narrower cells, VASP's r²SCAN+rVV10 gave the saddles' heights over their two ends within 0.008 eV of this program's on average (1.0% of their mean size), and 0.04 eV at worst."], "search": "The learned potential PET-MAD relaxed 128 starts, and then 96 changes to the lowest. Some were set aside, as it bonded to a spectator (60 starts); it broke up (5 starts); one of the slab's atoms left its site (2 starts); a spectator rose out of contact with the slab (1 start). Another learned potential relaxed the lowest again. DFT relaxed 5 of the proposed structures.", "reaction": "HF(g) → HF*", "its_energy_eV": {"covered": {"rev-vdW-DF2": -0.63, "r²SCAN+rVV10": -0.78, "optB88-vdW": -0.67, "RPBE": -0.13, "range": "0.65 eV, 118% of their mean size (0.15 eV without RPBE)", "signs": "agree"}, "clean": {"rev-vdW-DF2": -0.27, "r²SCAN+rVV10": -0.31, "optB88-vdW": -0.29, "RPBE": 0.0}}, "rise_from_the_clean_face_eV": {"rev-vdW-DF2": -0.36, "r²SCAN+rVV10": -0.47, "optB88-vdW": -0.38, "RPBE": -0.13, "range": "0.34 eV, 101% of their mean size (0.11 eV without RPBE)", "signs": "agree"}, "in_rev-vdW-DF2": {"bonded": "F to 1 Al", "bonded_on_the_clean_face": "F to 1 Al", "bonds_to_the_slab_Å": {"F1–Al(s)": [1.99]}, "own_bonds_Å": {"F1–H2": 1.02}, "bader_charge_e": -0.03, "bader_charges_e": {"F1": -0.77, "H2": 0.74}, "work_function_eV": {"the_layer_alone": 6.68, "with_it": 6.05}, "wavenumbers_cm-1": "182 270 322 905 1122 2491", "to_the_nearest_spectators_Å": ["H2–F(l) 1.43", "F1–F(l) 2.39", "F1–F(l) 2.48"], "structure_Å": "F1 0.00 0.00 1.80; H2 0.88 -0.48 1.65; Al(s) -0.92 0.32 0.07; F(l) 2.11 -1.12 1.31; F(l) -0.40 -1.40 -0.10; F(l) 0.60 1.23 -0.26"}, "notes_on_the_results": {"doubts": ["HF*, with the layer, moves an atom of the slab by about 1.8 Å, so it doesn't simply lie on the face as that was cut."]}, "run_times": ["a search for a fragment's layers with the learned potential PET-MAD (84 atoms): 1,885 s on 16 vCPUs (AMD EPYC).", "anneals by molecular dynamics, and relaxations with a learned potential, and not DFT (76 atoms): 92 s on one shared H100.", "relaxations with a learned potential, and not DFT, 2 runs (76 to 78 atoms): 2 to 3 s each on one shared H100.", "rev-vdW-DF2 relaxation of a slab in our DFT code, 10 runs (76 to 78 atoms): 54 to 192 s each on 16 vCPUs (AMD EPYC, Intel Xeon).", "rev-vdW-DF2 single point on a slab in our DFT code, with a search for lower electronic states, 5 runs (76 to 78 atoms): 18 to 486 s each on 16 vCPUs (AMD EPYC, Intel Xeon).", "a search for a fragment's poses with the learned potential PET-MAD (66 atoms): 208 s on 16 vCPUs (Intel Xeon).", "a search for a fragment's poses among spectators with the learned potential PET-MAD (78 atoms): 736 s on 16 vCPUs (AMD EPYC).", "r²SCAN+rVV10 single point on a slab in our DFT code, with a search for lower electronic states, 3 runs (76 to 78 atoms): 76 to 188 s each on 16 vCPUs (AMD EPYC, Intel Xeon).", "optB88-vdW single point on a slab in our DFT code, with a search for lower electronic states, 3 runs (76 to 78 atoms): 26 to 99 s each on 16 vCPUs (AMD EPYC, Intel Xeon).", "RPBE single point on a slab in our DFT code, with a search for lower electronic states, 3 runs (76 to 78 atoms): 22 to 39 s each on 16 vCPUs (AMD EPYC, Intel Xeon).", "rev-vdW-DF2 force constants of an adsorbate by finite differences in our DFT code (78 atoms): 191 s on 16 vCPUs (Intel Xeon)."]}